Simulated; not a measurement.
{"formula": "AgPdF6", "space_group": "P-1", "property": "Bader charges", "method": {"name": "r²SCAN, with Bader's analysis of the density", "program": "our DFT code", "known_error": "In our tests on over 100 crystals, our DFT code's and VASP's mean charges of an element differed by 0.01 e in the median, and by about 0.3 e at most, in perchlorates, where our DFT code's match a calculation with all the electrons."}, "notes": ["A Bader charge is not an oxidation state: in a salt it's usually smaller, and in an alloy it also counts how the atoms share the space.", "Our own script averages the atoms' charges, and gives any maximum of the density on a bond between two like atoms of a non-metal or metalloid to those atoms.", "The remaining notes are on the crystal's structure and ground state.", "A measured crystal that otherwise matches it is reported with a distortion to a lower symmetry, which the calculated one lacks.", "r²SCAN can choose the wrong magnetic order, or give one to a crystal that really has none."], "caution": "The crystal's structure or ground state is in some doubt; see the notes after the results.", "values": {"mean_charges_e": {"Ag": 1.36, "Pd": 1.91, "F": -0.55}, "mean_basin_volumes_Å3": {"Ag": 14.8, "Pd": 10.4, "F": 13.5}}, "structure": {"cell": {"a": 4.959, "b": 4.984, "c": 5.42, "alpha": 90.7, "beta": 113, "gamma": 117.7}, "sites": [["Ag", "1a", 0, 0, 0], ["Pd", "1g", 0, 0.5, 0.5], ["F", "2i", 0.157, 0.2617, 0.7302], ["F", "2i", 0.1753, 0.4327, 0.2604], ["F", "2i", 0.4261, 0.8679, 0.7263]], "relaxed_in": "r²SCAN", "starting_structure": "a calculated one from the Alexandria database"}, "ground_state": {"method": "r²SCAN", "program": "our DFT code", "energy_above_hull_meV_per_atom": 5, "magnetic_order": "antiferromagnetic", "kind_of_order_is_decided_in_this_method": false}, "notes_on_the_results": {"notes": ["The remaining notes are on the crystal's structure and ground state.", "The crystal's relaxation began in space group R-3 with 8 atoms in the primitive cell, and didn't keep that symmetry.", "The crystal lies 5 meV per atom above another structure of this formula, one from the Materials Project in space group P-1 too but with its atoms arranged differently.", "The magnetic order is undecided, since the lowest states are too close to rank with confidence.", "Without a U, the gap in r²SCAN of a compound with moments on an open d shell can be several times too narrow."]}, "run_times": {"this_property": ["Our DFT code, r²SCAN single point with Bader charges (16 atoms, 192 k-points, spin-polarised): 40 s on 16 vCPUs (AMD EPYC)."]}}